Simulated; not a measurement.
{"material": "A free film of polar orthorhombic (Pca2₁) Hf0.5Zr0.5O2 with (110) faces, 8 layers of cations thick, at its crystal's own lattice, with 1 × (H2O taken up) on each face of the cell", "series": ["A free film of polar orthorhombic (Pca2₁) Hf0.5Zr0.5O2 with (110) faces, 8 layers of cations thick, at its crystal's own lattice, with both faces ended alike. What changes is the ending.", "A free film of a compound in the phase polar orthorhombic (Pca2₁) with (110) faces, 8 layers of cations thick, at its crystal's own lattice, with 1 × (H2O taken up) on each face of the cell. What changes is the compound.", "A free film of Hf0.5Zr0.5O2 with faces that come from the fluorite cube's {110}, 8 layers of cations thick, at its crystal's own lattice, with 1 × (H2O taken up) on each face of the cell. What changes is the phase and its face.", "A free film of polar orthorhombic (Pca2₁) Hf0.5Zr0.5O2 with (110) faces, 8 layers of cations thick, at its crystal's own lattice, with n × (H2O taken up) on each face of the cell. What changes is the number n."], "method": "Plane-wave PAW DFT in VASP 6.6.1, with static nuclei and a 600 eV cutoff, on a neutral periodic film of Zr8Hf8O34H4 with 14 Å of vacuum and a dipole correction. It was cut from the crystal's r²SCAN+rVV10 structure (indexed on a cell of 5.249, 5.038 and 5.061 Å at 90.0°, 90.0° and 90.0°), with a face of 5.061 × 7.274 Å at 90.0°. Hf and Zr fill alternate planes, which cross the film. Energies are on a 2×1 k-mesh that is shifted off Γ. Levels are on a 2×2 one with Γ, which can miss a band's edge, and so are HSE06's energies, as differences from r²SCAN+rVV10's. One-shot HSE06 is HSE06's energy and levels on r²SCAN+rVV10's orbitals, without self-consistency. There is no vibrational energy, substrate or electrode. The learned potential PET-MAD, with an electrostatic term of ours, relaxed 453 arrangements of a face on 1 cut of the crystal, with the inside held, and then 48 whole films. With its steps, r²SCAN+rVV10 relaxed 3 structures, and this is the lowest that keeps the phase. The others ended +0.11 and +0.13 eV from it. No larger cell was searched, and no other phase unless the film fell into it. Every atom was free, with no symmetry. The other functionals' values are single points on that structure and on its crystal's. By our own marks, a film keeps its phase if at most a twentieth of its middle layers' bonds break, as few are new, and as vectors they lie within 0.35 Å of the crystal's on average. A bond that moves by over 1.2 Å counts as broken.", "known_errors": ["r²SCAN+rVV10's adsorption energies of water, with no vibrations, against 10 heats measured on oxides' powders: 39% off on average (our mark is 25%), and 10 are too large in size; the changes between them are 59% off (mark 50%), and 26 of 33 go the right way. This missed our marks.", "r²SCAN+rVV10's adsorption energies of water and ammonia, with no vibrations, against 6 from thermal desorption off single faces of TiO2 and MgO: 24% off on average (our mark is 25%), and 5 are too large in size; the changes between them are 40% off (mark 50%), and 6 of 6 go the right way. This met our marks.", "r²SCAN+rVV10's surface energies with water, against 7 measured on powders: 62% off on average (our mark is 25%), and 0 are too large in size; the changes between them are 92% off (mark 50%), and 13 of 17 go the right way. This missed our marks.", "The crystals' ionisation energies in HSE06, one-shot or self-consistent, against 9 from photoemission on oxides and GaN: 7% off on average (our mark is 10%), and 3 are too large in size; the changes between them are 71% off (mark 50%), and 24 of 27 go the right way. This missed our marks.", "A search with twice the effort, from another seed, found a lower form, by over 0.02 J/m², in 3 of 34 films with an ending or moved ions that keep their phase. The largest gain was 0.09 J/m², or 8% of their mean surface energy.", "The records give the forms so found, but a film with no such start may have missed as much.", "With hydrogen on the faces, the levels depend on which of several nearly tied arrangements is lowest. In 33 of our first 94 watered films with several forms, those within 0.1 eV of each other differed by over 0.5 eV in the vacuum's step, and by up to 1.9 eV, or 30% of an ionisation energy.", "In PBEsol, Quantum ESPRESSO's energies for each area differ from VASP's by 1.1% on average, in 82 of our bare films.", "On average over the 306 of our bare Hf0.5Zr0.5O2 films that had both, one-shot HSE06 differs from self-consistent HSE06 by 0.2% in the energy for each area, +0.05 eV (+0.6%) in the ionisation energy and +0.13 eV (+2.4%) in the gap."], "thickness_at_the_crystal's_density_nm": 1.45, "r²SCAN+rVV10_phase": "Of the 78 bonds that its middle has as cut, it has broken 0, and it has made 0 new. As vectors they lie 0.07 Å from the crystal's. The coordination there is 6.8. So it keeps its phase.", "energies": {"about": "The film's energy over that of its crystal and the gases, for the area of its two faces, so it's their mean. The cell takes up 2 H2O, as free molecules at 0 K.", "surface_energy_J_per_m2": {"r²SCAN+rVV10": 0.984, "r²SCAN": 0.791, "PBEsol": 0.73, "LDA": 0.796, "one-shot HSE06": 0.703, "spread_as_percent_of_the_main_value": 29}, "the_compound's_usual_phase": "monoclinic (P2₁/c)", "the_film's_energy_over_that_phase's_crystal_and_the_gases_meV_per_cation": {"r²SCAN+rVV10": 321.8, "r²SCAN": 282.6, "PBEsol": 265.6, "LDA": 272.6, "one-shot HSE06": 268.8}, "its_own_crystal's_part_of_that_meV_per_cation": {"r²SCAN+rVV10": 39.3, "r²SCAN": 55.3, "PBEsol": 55.8, "LDA": 43.9, "one-shot HSE06": 66.7}, "coverage": "2.72 × (H2O taken up) per nm²", "energy_of_the_change_from_the_bare_film_eV": {"for": "each (H2O taken up)", "r²SCAN+rVV10": -2.25, "r²SCAN": -2.139, "PBEsol": -1.977, "LDA": -2.27, "one-shot HSE06": -2.042, "methods_agree_on_the_sign": "yes"}}, "r²SCAN+rVV10_stress": {"about": "The film's stress beyond its crystal's, as the mean of its two faces. It's positive where a face would shrink, and x is along the cell's first axis.", "surface_stress_N_per_m": {"xx": -1.72, "yy": 0.85, "xy": -0.01}}, "r²SCAN+rVV10_polarisation": {"cations'_mean_shift_against_the_anions_along_x_y_and_the_normal_A": {"in_the_crystal": [-0.289, 0.0, 0.0], "in_the_film's_middle": [-0.273, 0.0, 0.0]}, "about_that_shift": "The film's is the crystal's, plus the mean change in each middle cation's offset from the centre of the 8 anions that are its nearest in the unstrained crystal.", "that_shift_in_the_middle_along_the_crystal's_as_percent_of_it": 95}, "levels_eV": {"the_top's_vacuum_over_the_bottom's": {"r²SCAN+rVV10": -0.01, "r²SCAN": -0.01, "PBEsol": 0.0, "LDA": 0.0}, "about_the_edges": "Against the vacuum beside each face. The film's own edges are its last filled and first empty levels, wherever in the film they lie. The crystal's edges are those of the bulk, placed by the mean potential at the middle layers' cations, so they leave out surface states and confinement.", "the_film's_own_edges": {"r²SCAN+rVV10": {"top": {"ionisation_energy": 6.28, "electron_affinity": 1.8}, "bottom": {"ionisation_energy": 6.29, "electron_affinity": 1.82}, "gap": 4.47}, "one-shot HSE06": {"top": {"ionisation_energy": 7.04, "electron_affinity": 1.32}, "bottom": {"ionisation_energy": 7.05, "electron_affinity": 1.33}, "gap": 5.72}}, "the_crystal's_edges": {"r²SCAN+rVV10": {"top": {"ionisation_energy": 6.43, "electron_affinity": 1.84}, "bottom": {"ionisation_energy": 6.44, "electron_affinity": 1.85}, "gap": 4.58}, "one-shot HSE06": {"top": {"ionisation_energy": 7.18, "electron_affinity": 1.35}, "bottom": {"ionisation_energy": 7.19, "electron_affinity": 1.36}, "gap": 5.83}}, "change_in_the_crystal's_ionisation_energy_from_the_bare_film_as_the_faces'_mean": {"r²SCAN+rVV10": 0.27, "one-shot HSE06": 0.27, "methods_agree_on_the_sign": "yes"}}, "r²SCAN+rVV10_structure": {"about": "Coordinations are Hoppe's effective ones, with their weighted bond lengths. An anion's charge is Bader's, with its hydrogens'. A face's anions are those down to 1.2 Å under its outer layer of cations.", "space_group_within_0.05_A": "P2_1", "its_cut_leaves_two_like_faces": true, "the_crystal": {"coordination": 6.8, "bond_A": 2.139, "bader_charge_e": 2.67, "anions": ["4 O on 3 cations at 2.11 Å, -1.33 e", "4 O on 4 cations at 2.18 Å, -1.34 e"]}, "layers_of_cations_from_the_top": {"coordination": [5.9, 6.5, 6.8, 6.8, 6.8, 6.8, 6.5, 5.9], "bond_A": [2.094, 2.132, 2.134, 2.137, 2.138, 2.134, 2.132, 2.094], "bader_charge_e": [2.65, 2.67, 2.67, 2.67, 2.67, 2.67, 2.67, 2.65]}, "spacings_between_them_A": [1.458, 2.127, 1.547, 2.08, 1.547, 2.128, 1.456], "their_changes_from_the_crystal's_percent": [-7.5, 3.3, -1.8, 1.0, -1.9, 3.4, -7.6], "each_face's_anions_and_any_foreign_ones_inside": {"top": ["4 O on 3 cations at 2.10 Å, -1.31 e", "1 OH on 1 cation at 2.01 Å, -0.69 e", "1 OH on 2 cations at 2.20 Å, -0.70 e"], "bottom": ["4 O on 3 cations at 2.10 Å, -1.31 e", "1 OH on 1 cation at 2.01 Å, -0.69 e", "1 OH on 2 cations at 2.20 Å, -0.70 e"]}, "cell_A": [[5.061, 0.0, 0.0], [0.0, 7.274, 0.0], [0.0, 0.0, 31.8]], "fractional_positions": {"H": "0.9249 0.7817 0.7797; 0.0598 0.0433 0.7299; 0.5594 0.2038 0.2699; 0.4259 0.4654 0.2203", "O": "0.8483 0.8392 0.7555; 0.0761 0.1401 0.7090; 0.4977 0.5122 0.7055; 0.9799 0.5082 0.6974; 0.5799 0.0169 0.6858; 0.0889 0.8064 0.6655; 0.4880 0.3051 0.6377; 0.9886 0.2736 0.6375; 0.5766 0.6983 0.6367; 0.0883 0.6036 0.5923; 0.4906 0.0066 0.5922; 0.9910 0.9832 0.5876; 0.6012 0.4899 0.5638; 0.1035 0.2793 0.5500; 0.4889 0.7838 0.5263; 0.5984 0.1596 0.5226; 0.9892 0.7637 0.5222; 0.4893 0.4835 0.4776; 0.0983 0.0874 0.4773; 0.9889 0.4634 0.4735; 0.6036 0.9679 0.4498; 0.1011 0.7572 0.4360; 0.4908 0.2638 0.4123; 0.9904 0.2405 0.4077; 0.5883 0.6434 0.4076; 0.0765 0.5486 0.3631; 0.4886 0.9735 0.3624; 0.9880 0.9420 0.3622; 0.5892 0.4407 0.3343; 0.0794 0.2301 0.3139; 0.4798 0.7388 0.3024; 0.9976 0.7348 0.2944; 0.5758 0.1071 0.2909; 0.3485 0.4077 0.2444", "Zr": "0.7409 0.7432 0.6987; 0.2477 0.0432 0.6462; 0.7403 0.2398 0.5826; 0.2373 0.5292 0.5307; 0.7373 0.7180 0.4692; 0.2401 0.0074 0.4173; 0.7476 0.2038 0.3537; 0.2409 0.5037 0.3012", "Hf": "0.7365 0.2876 0.6893; 0.2428 0.5353 0.6502; 0.7392 0.7570 0.5799; 0.2391 0.0109 0.5346; 0.7390 0.2362 0.4653; 0.2393 0.4901 0.4199; 0.7427 0.7118 0.3497; 0.2365 0.9594 0.3106"}}, "run_times": ["a crystal's r²SCAN+rVV10 relaxation in VASP, with steps from PET-MAD, 2 runs (12 atoms): 219 to 255 s each on 16 vCPUs (AMD EPYC).", "a search of the faces with the learned potential PET-MAD, 5 runs (48 to 54 atoms): 135 to 378 s each on 16 vCPUs (AMD EPYC, Intel Xeon).", "a film's r²SCAN+rVV10 relaxation in VASP, with steps from PET-MAD, 4 runs (48 to 54 atoms): 415 to 1,295 s each on 16 vCPUs (AMD EPYC, Intel Xeon).", "relaxations with the learned potential PET-MAD, 4 runs (48 to 54 atoms): 38 to 72 s each on 8 vCPUs (Intel Xeon).", "a film's single points in VASP, in r²SCAN+rVV10, r²SCAN, PBEsol and the LDA, with Bader's charges by critic2, 2 runs (48 to 54 atoms): 550 to 600 s each on 16 vCPUs (AMD EPYC, Intel Xeon).", "a film's one-shot HSE06 single point in VASP, after one in r²SCAN+rVV10, 2 runs (48 to 54 atoms): 728 to 1,007 s each on 16 vCPUs (AMD EPYC).", "a crystal's single points in VASP, in r²SCAN+rVV10, r²SCAN, PBEsol and the LDA, with Bader's charges by critic2 (12 atoms): 133 s on 8 vCPUs (AMD EPYC).", "a crystal's one-shot HSE06 single point in VASP, after one in r²SCAN+rVV10, 3 runs (12 atoms): 177 to 210 s each on 8 vCPUs (AMD EPYC).", "a crystal's single points in VASP, in r²SCAN+rVV10, r²SCAN, PBEsol and the LDA, with Bader's charges by critic2, 2 runs (12 atoms): 215 to 322 s each on 16 vCPUs (AMD EPYC).", "a film's HSE06 single point in VASP, after one in r²SCAN+rVV10 (48 atoms): 4,729 s on 32 vCPUs (AMD EPYC).", "a crystal's HSE06 single point in VASP, after one in r²SCAN+rVV10 (12 atoms): 884 s on 32 vCPUs (AMD EPYC).", "a molecule's r²SCAN+rVV10 relaxation in VASP, and its single points in the other functionals (3 atoms): 457 s on 16 vCPUs (AMD EPYC)."]}